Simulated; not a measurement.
{"formula": "BaSr2MnS4", "space_group": "Cmcm", "property": "refractive index and optical absorption", "method": {"name": "r²SCAN+rVV10 by independent particles, moved to HSE06's gap, without excitons, local fields, phonons or spin–orbit coupling", "program": "dft", "known_error": "We have no test on magnets, and in our tests on 54 other crystals with direct gaps over 1.2 eV, it missed the refractive index measured below the gap by 3% on average."}, "notes": ["In a magnet one shift for all transitions is crude, and those within an ion's own shell, which colour many such crystals, are missing.", "The onsets share the error of HSE06's gap. In our tests on eight chalcogenides of divalent manganese, HSE06 missed the measured gap by 0.3 eV on average, and was about 1 eV too narrow in the one oxide.", "The remaining notes are on the crystal's structure and ground state.", "Without a U, the gap in r²SCAN+rVV10 of a compound with moments on an open d shell can be several times too narrow.", "r²SCAN+rVV10 can choose the wrong magnetic order, or give one to a crystal that really has none."], "structure": {"cell": {"a": 4.191, "b": 14.064, "c": 14.505}, "sites": [["Ba", "4c", 0, 0.1114, 0.25], ["Sr", "8f", 0, 0.3685, 0.0507], ["Mn", "4c", 0, 0.8414, 0.25], ["S", "4a", 0, 0, 0], ["S", "4c", 0, 0.4329, 0.25], ["S", "8f", 0, 0.2675, 0.6258]], "relaxed_in": "r²SCAN+rVV10", "starting_structure": "a calculated one from the Alexandria database"}, "values": {"refractive_index_at_long_wavelengths": 2.14, "electronic_permittivity": 4.6, "refractive_index_at_589_nm": 2.24, "refractive_index_at_589_nm_by_polarisation": {"along a": 2.26, "along b": 2.23, "along c": 2.22}, "birefringence_at_long_wavelengths": 0.029, "birefringence_at_589_nm": 0.034, "abbe_number": 16, "onset_of_direct_absorption_at_1_per_μm_eV": 3.54, "onset_above_band_gap_eV": 0.6, "onset_of_direct_absorption_at_10_per_μm_eV": 3.83, "direct_absorption_at_589_nm_per_μm": 0, "efficiency_of_an_ideal_solar_cell_0.5_μm_thick_by_direct_absorption_percent": 1.1}, "ground_state": {"method": "r²SCAN+rVV10", "program": "dft", "energy_above_hull_meV_per_atom": 41, "magnetic_order": "antiferromagnetic"}, "notes_on_the_results": {"notes": ["Every transition is moved up by 0.87 eV, which makes the least direct gap 2.97 eV, as in HSE06. The band gap in HSE06 is 2.95 eV, and without phonons nothing is absorbed between the two.", "The transition across r²SCAN+rVV10's least direct gap is forbidden or nearly so: its Kane energy 2|p|²/m is under 0.01 eV. The first transition at that point whose mean Kane energy is 1 eV or more lies 0.87 eV higher.", "Direct absorption that is under 1 per μm, but can still matter in a thick piece, begins at the least direct gap of 2.97 eV.", "The polarisations' onsets lie close together: their spread, from where one reaches 1 per μm to where all do, is 0.07 eV.", "Up to 10 eV, the mean ε₂, smoothed, has a peak of 5.8 at 5.8 eV.", "Sunlight (AM1.5G) offers 2.2 mA/cm² above the band gap of 2.95 eV, of which a film 500 nm thick on a mirror, with no reflection at its front, absorbs 0.5. With only the radiative loss of a perfect absorber with that gap, a film's efficiency would be 1.1%."]}, "run_times": {"this_property": ["HSE06 single point with band energies (32 atoms, 10 k-points, bands at 6 k-points, spin-polarised): 74 s on 32 vCPUs (AMD EPYC).", "r²SCAN+rVV10 single point with independent-particle optics, 2 runs (32 atoms, 48 k-points, spin-polarised): 86 s (1 k-point for the optics, 137 empty bands) and 82 min (233 empty bands) on 16 vCPUs (AMD EPYC).", "Together these used 23 vCPU-hours."]}}